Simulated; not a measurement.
{"series": "Loss of X from BFX2 as a radical, in the gas", "what_changes": "the ligand X", "about": "These values are gathered from the members' own records, and the series may have further members that aren't given here. A pair of members is compared in the methods that have both. The methods disagree on it if two put it in opposite orders, each by more than any stated margin, and it's otherwise too close to tell if one is within that margin. Signs are counted likewise. A percentage is null where the mean size is within the margin. Agreement between methods doesn't show that they're right.", "quantities": [{"quantity": "the reaction's enthalpy at 298 K, in kJ/mol", "methods_and_checks": ["Single points, in Gaussian bases, on PBE0-D3(BJ) structures, with shared vibrational and spin–orbit terms. CCSD(T) is in a triple-zeta basis, with MP2's correction to quadruple zeta. A member may never have been made. The check that follows covers only the members that are marked as within it. On 36 measured main-group bond enthalpies (nearly all to H, halogens or alkyls, and none of them to Ga or In), ωB97M-V is off by a mean of 10 kJ/mol (3.1%), and passes the marks that were set beforehand."], "members": [{"member": "BH2F (X = H)", "ωB97M-V": 441.2, "PBE0-D3(BJ)": 419.6, "r²SCAN-D4": 416.4, "ωB97M(2)": 438.6, "CCSD(T)": 438.0}, {"member": "BMe2F (X = Me)", "ωB97M-V": 450.1, "PBE0-D3(BJ)": 431.8, "r²SCAN-D4": 411.7, "ωB97M(2)": 447.2, "CCSD(T)": 438.8}, {"member": "BFCl2 (X = Cl)", "ωB97M-V": 511.9, "PBE0-D3(BJ)": 497.1, "r²SCAN-D4": 491.7, "ωB97M(2)": 505.3, "CCSD(T)": 497.5}, {"member": "BF(OH)2 (X = OH, hydroxo)", "ωB97M-V": 622.9, "PBE0-D3(BJ)": 602.2, "r²SCAN-D4": 594.6, "ωB97M(2)": 620.0, "CCSD(T)": 618.5}], "agreement": {"margin": 4.0, "all methods": {"on_each_member's_sign": {"agree": 4, "disagree": 0}, "on_each_pair's_order": {"agree": 5, "disagree": 1}}, "PBE0-D3(BJ) against ωB97M-V": {"on_each_member's_sign": {"agree": 4, "disagree": 0}, "on_each_pair's_order": {"agree": 6, "disagree": 0}, "mean_difference": -18.8, "mean_absolute_difference_as_percent_of_the_mean_size": 3.7, "mean_absolute_difference_in_changes_between_members_as_percent_of_their_mean_size": 3.8}, "r²SCAN-D4 against ωB97M-V": {"on_each_member's_sign": {"agree": 4, "disagree": 0}, "on_each_pair's_order": {"agree": 5, "disagree": 1}, "mean_difference": -27.9, "mean_absolute_difference_as_percent_of_the_mean_size": 5.5, "mean_absolute_difference_in_changes_between_members_as_percent_of_their_mean_size": 9.6}, "ωB97M(2) against ωB97M-V": {"on_each_member's_sign": {"agree": 4, "disagree": 0}, "on_each_pair's_order": {"agree": 6, "disagree": 0}, "mean_difference": -3.75, "mean_absolute_difference_as_percent_of_the_mean_size": 0.7, "mean_absolute_difference_in_changes_between_members_as_percent_of_their_mean_size": 2.0}, "CCSD(T) against ωB97M-V": {"on_each_member's_sign": {"agree": 4, "disagree": 0}, "on_each_pair's_order": {"agree": 5, "disagree": 0, "too_close_to_tell": 1}, "mean_difference": -8.32, "mean_absolute_difference_as_percent_of_the_mean_size": 1.6, "mean_absolute_difference_in_changes_between_members_as_percent_of_their_mean_size": 6.7}}}, {"quantity": "the length of the bond that breaks, in Å", "methods_and_checks": ["Relaxed in PBE0-D3(BJ), in the DFT code. On 33 measured gas-phase bond lengths, PBE0-D3(BJ) is off by a mean of 0.009 Å (0.5%), and passes the marks that were set beforehand."], "members": [{"member": "BH2F (X = H)", "PBE0-D3(BJ)": 1.197}, {"member": "BMe2F (X = Me)", "PBE0-D3(BJ)": 1.562}, {"member": "BFCl2 (X = Cl)", "PBE0-D3(BJ)": 1.739}, {"member": "BF(OH)2 (X = OH, hydroxo)", "PBE0-D3(BJ)": 1.361}]}]}